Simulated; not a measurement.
{"formula": "Sc5TaCo6", "space_group": "Immm", "property": "orbital make-up of the electronic states", "method": {"name": "r²SCAN, with Löwdin's projections of the states", "program": "our DFT code", "known_error": "In our tests on 61 crystals, our DFT code and VASP agreed within 0.05 eV on a centre and 1 point on a share nine times in ten, but another choice of orbitals often changes a share by 10 to 60% of itself, and typically moves a centre by 0.1 eV, or by 0.3 for an early metal's d and 0.7 for a metal's p."}, "notes": ["Our DFT code projects the states on free atoms' orbitals, made orthogonal by Löwdin's method, and our own script averages over energy, so counts and shares are approximate.", "A shell's centre is the mean energy of the middle 80% of its filled states, over all its element's atoms, and its marks are the means around their 10% and 90% points. Its count includes its share of the bonds, so a formally empty shell has one too.", "Energies are from the Fermi level, and states are counted down to −12 eV, or −17 for Sc 3d and Ta 5d. A shell may have gaps between its marks, so its centre is a mean and needn't be a level. Weight in a distant band can pull a mark far out, and the centre too.", "Densities of states are of both spins, and are converged to about 5%, except beside narrow peaks and in dips. Those at the Fermi level are averaged over about 0.1 eV, so beside a steep edge they take in its tail.", "The rest of the states lies in shells that aren't named, such as most elements' outer s, or in no orbital, as between the atoms. Most metals' empty p shells aren't projected on, so their neighbours' counts and shares take in part of that weight.", "The d shell of Sc is wide enough to take in part of the neighbours' states, so its weight in the filled states and at the Fermi level can be too high.", "These states are calculated without spin–orbit coupling, which would split Ta 5d.", "The remaining notes are on the crystal's structure and ground state.", "r²SCAN can give a metal moments that are too large, or that the real one lacks, and can choose the wrong order."], "values": {"filled_shells": {"Sc 3d": {"electrons_per_atom": 2.0, "centre_eV": -1.85, "lower_mark_eV": -3.6, "upper_mark_eV": -0.6}, "Ta 5d": {"electrons_per_atom": 4.1, "centre_eV": -2.56, "lower_mark_eV": -3.9, "upper_mark_eV": -0.8}, "Co 3d": {"electrons_per_atom": 7.9, "centre_eV": -1.87, "lower_mark_eV": -3.1, "upper_mark_eV": -0.9}}, "states_at_the_fermi_level_per_eV_per_atom": 0.32, "mean_states_per_eV_per_atom_in_ranges_from_the_fermi_level": {"−1.5 to 0 eV": 1.28, "−0.3 to 0 eV": 0.39, "0 to 0.3 eV": 0.31, "0 to 1.5 eV": 0.53}, "shares_at_the_fermi_level_percent": {"Sc 3d": 29, "Co 3d": 23, "Ta 5d": 12, "the rest": 36}, "states_at_the_fermi_level_per_eV_per_atom_of_its_element": {"Sc 3d": 0.22, "Ta 5d": 0.46, "Co 3d": 0.15}}, "structure": {"cell": {"a": 4.412, "b": 6.252, "c": 13.26}, "sites": [["Sc", "2a", 0, 0, 0], ["Sc", "4i", 0, 0, 0.3312], ["Sc", "4j", 0.5, 0, 0.166], ["Ta", "2d", 0.5, 0, 0.5], ["Co", "4h", 0, 0.2322, 0.5], ["Co", "8l", 0, 0.2587, 0.1604]], "relaxed_in": "r²SCAN", "starting_structure": "a calculated one from the Alexandria database"}, "ground_state": {"method": "r²SCAN", "program": "our DFT code", "energy_above_hull_meV_per_atom": 0, "magnetic_order": "ferromagnetic"}, "notes_on_the_results": {"notes": ["Within 1.5 eV of the Fermi level the density of states, per eV and atom and averaged over about 0.1 eV, is highest (2.27) at −1.00 eV. Within 1.5 eV of the Fermi level it is lowest (0.31) at +0.10 eV."]}, "run_times": {"this_property": ["Our DFT code, r²SCAN single point with density of states (12 atoms, 9×9×9 k-mesh, 16×16×16 k-mesh for the density of states, spin-polarised): 98 s on 16 vCPUs (AMD EPYC)."]}}